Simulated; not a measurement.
{"formula": "Ti8ON7", "space_group": "Fm-3m", "property": "phonon spectrum", "method": {"name": "harmonic phonons by finite displacements in r²SCAN", "program": "The DFT code for the forces and phonopy 4.13 for the interpolation, with our own scripts for the force constants and sums", "known_error": "In our tests on crystals that r²SCAN makes metals without moments, the entropy at 298 K was typically 2% from the measured one and at worst 13% too low (13 crystals), the highest optical frequency at Γ, without any longitudinal shift, typically 4% and at worst 14% (14), and the zone's boundary wasn't tested."}, "notes": ["The force constants are from frozen waves at 3 distinct wavevectors, on a superlattice that is at least 11 Å across.", "The electrons are smeared by 0.15 eV, which weakens any anomaly that comes from the Fermi surface.", "The sums over the modes are given whether or not the crystal survives to each temperature, and leave out anharmonicity, thermal expansion and the electrons' part.", "The k-points can move a metal's low modes far: in our tests a denser mesh raised one by half in one metal, and made a large imaginary one real in another.", "An instability that the Fermi surface causes between the calculated wavevectors could be missed, as could a weak one to a uniform strain.", "The Debye temperature is that of a Debye spectrum with the same mean frequency, and can lie far from the usual one, which rests on the sound waves.", "The dispersion's lines are in the reciprocal axes of the conventional cell, and run from Γ up to the wave that doubles the primitive cell. A point with * is interpolated, which is least sure for the lowest branches, and can make a real mode imaginary."], "structure": {"cell": {"a": 8.483}, "sites": [["Ti", "8c", 0.25, 0.25, 0.25], ["Ti", "24e", 0.2612, 0, 0], ["O", "4a", 0, 0, 0], ["N", "4b", 0.5, 0.5, 0.5], ["N", "24d", 0, 0.25, 0.25]], "relaxed_in": "r²SCAN", "starting_structure": "an ordered model of a disordered alloy, made by putting other elements into a structure from the Materials Project or the Crystallography Open Database and relaxing it with the learned potential PET-OMat"}, "values": {"has_imaginary_modes": false, "highest_frequency_cm-1": 683, "optical_frequencies_at_gamma_cm-1": [193, 193, 193, 208, 208, 208, 246, 246, 246, 254, 254, 254, 257, 257, 291, 291, 291, 300, 300, 300, 354, 394, 394, 394, 490, 490, 490, 512, 512, 512, 539, 539, 557, 557, 557, 560, 560, 560, 585, 585, 585, 600, 674, 674, 674], "frequencies_at_zone_boundary_cm-1": {"X": [154, 154, 159, 194, 194, 197, 197, 214, 215, 249, 250, 252, 256, 263, 263, 266, 266, 277, 278, 278, 290, 290, 294, 344, 386, 389, 389, 492, 492, 493, 504, 504, 512, 518, 518, 525, 527, 537, 537, 556, 561, 561, 573, 606, 621, 676, 676, 682], "L": [163, 163, 184, 184, 222, 222, 230, 234, 236, 236, 238, 240, 240, 240, 249, 249, 280, 286, 302, 302, 309, 309, 317, 327, 395, 395, 403, 497, 500, 500, 517, 517, 525, 540, 540, 544, 544, 561, 570, 573, 573, 573, 579, 579, 597, 680, 680, 682]}, "dispersion_cm-1": {"(ζ, 0, 0)": {"ζ = 0": [0, 0, 0, 193, 193, 193, 208, 208, 208, 246, 246, 246, 254, 254, 254, 257, 257, 291, 291, 291, 300, 300, 300, 354, 394, 394, 394, 490, 490, 490, 512, 512, 512, 539, 539, 557, 557, 557, 560, 560, 560, 585, 585, 585, 600, 674, 674, 674], "ζ = 1/2*": [113, 113, 180, 183, 183, 190, 219, 222, 222, 238, 241, 241, 247, 252, 253, 269, 269, 278, 291, 291, 301, 303, 303, 347, 393, 393, 396, 492, 492, 493, 513, 513, 522, 533, 535, 542, 542, 553, 553, 560, 572, 572, 587, 587, 604, 675, 675, 681], "ζ = 1": [154, 154, 159, 194, 194, 197, 197, 214, 215, 249, 250, 252, 256, 263, 263, 266, 266, 277, 278, 278, 290, 290, 294, 344, 386, 389, 389, 492, 492, 493, 504, 504, 512, 518, 518, 525, 527, 537, 537, 556, 561, 561, 573, 606, 621, 676, 676, 682]}, "(ζ, ζ, 0)": {"ζ = 0": [0, 0, 0, 193, 193, 193, 208, 208, 208, 246, 246, 246, 254, 254, 254, 257, 257, 291, 291, 291, 300, 300, 300, 354, 394, 394, 394, 490, 490, 490, 512, 512, 512, 539, 539, 557, 557, 557, 560, 560, 560, 585, 585, 585, 600, 674, 674, 674], "ζ = 1/2*": [140, 163, 190, 194, 208, 211, 220, 220, 223, 233, 235, 235, 246, 252, 253, 273, 280, 286, 289, 289, 302, 306, 306, 337, 393, 393, 399, 495, 496, 498, 510, 515, 526, 533, 535, 538, 544, 549, 556, 560, 571, 578, 579, 594, 601, 677, 680, 681], "ζ = 1": [154, 154, 159, 194, 194, 197, 197, 214, 215, 249, 250, 252, 256, 263, 263, 266, 266, 277, 278, 278, 290, 290, 294, 344, 386, 389, 389, 492, 492, 493, 504, 504, 512, 518, 518, 525, 527, 537, 537, 556, 561, 561, 573, 606, 621, 676, 676, 682]}, "(ζ, ζ, ζ)": {"ζ = 0": [0, 0, 0, 193, 193, 193, 208, 208, 208, 246, 246, 246, 254, 254, 254, 257, 257, 291, 291, 291, 300, 300, 300, 354, 394, 394, 394, 490, 490, 490, 512, 512, 512, 539, 539, 557, 557, 557, 560, 560, 560, 585, 585, 585, 600, 674, 674, 674], "ζ = 1/4*": [101, 101, 173, 198, 198, 203, 208, 208, 215, 242, 242, 250, 250, 251, 258, 258, 264, 282, 293, 293, 304, 304, 311, 346, 394, 394, 399, 494, 494, 494, 515, 515, 520, 539, 539, 552, 552, 558, 567, 567, 567, 581, 581, 585, 593, 677, 677, 678], "ζ = 1/2": [163, 163, 184, 184, 222, 222, 230, 234, 236, 236, 238, 240, 240, 240, 249, 249, 280, 286, 302, 302, 309, 309, 317, 327, 395, 395, 403, 497, 500, 500, 517, 517, 525, 540, 540, 544, 544, 561, 570, 573, 573, 573, 579, 579, 597, 680, 680, 682]}}, "density_of_states": {"bin_width_cm-1": 40, "percent_of_modes": [0, 0, 1, 2, 7, 12, 14, 12, 2, 6, 0, 0, 11, 15, 10, 2, 4, 2]}, "mean_frequency_cm-1": 392, "mean_frequency_by_element_cm-1": {"Ti": 263, "O": 390, "N": 540}, "debye_temperature_of_the_mean_frequency_K": 752, "widest_gap_cm-1": 87, "branch_groups": [{"branches": 23, "range_cm-1": [0, 317], "kinetic_energy_percent": {"Ti": 94}}, {"branches": 1, "range_cm-1": [327, 354], "kinetic_energy_percent": {"Ti": 90}}, {"branches": 3, "range_cm-1": [386, 403], "kinetic_energy_percent": {"O": 90}}, {"branches": 18, "range_cm-1": [490, 621], "kinetic_energy_percent": {"N": 95}}, {"branches": 3, "range_cm-1": [674, 683], "kinetic_energy_percent": {"N": 87, "Ti": 13}}], "zero_point_energy_meV_per_atom": 72.9, "vibrational_free_energy_meV_per_atom": {"50 K": 73, "100 K": 72, "200 K": 67, "298 K": 55, "600 K": -18, "1000 K": -169}, "vibrational_entropy_J_per_K_mol_atoms": {"50 K": 0.2, "100 K": 2.1, "200 K": 8.7, "298 K": 15.2, "600 K": 29.9, "1000 K": 42.0}, "isochoric_heat_capacity_J_per_K_mol_atoms": {"50 K": 0.9, "100 K": 5.5, "200 K": 13.8, "298 K": 18.4, "600 K": 23.0, "1000 K": 24.2}, "isochoric_specific_heat_at_298_K_J_per_g_K": 0.592, "mean_on_site_force_constant_N_per_m": {"Ti": 218, "O": 146, "N": 248}, "rms_displacement_along_one_axis_at_298_K_Å": {"Ti": 0.056, "O": 0.064, "N": 0.057}, "rms_displacement_along_one_axis_at_0_K_Å": {"Ti": 0.038, "O": 0.053, "N": 0.049}}, "ground_state": {"method": "r²SCAN", "program": "dft", "energy_above_hull_meV_per_atom": 2, "magnetic_order": "none"}, "notes_on_the_results": {"notes": ["The zone's boundary is listed only where a wave doubles the cell. The softest mode there has 100% of its kinetic energy on Ti, and moves the atoms mostly across the wavevector. Ti moves furthest."]}, "run_times": {"this_property": ["r²SCAN single point (16 atoms, 864 k-points): 15 s on 4 vCPUs (AMD EPYC).", "r²SCAN single point, 17 runs: from 47 s (16 atoms, 864 k-points) to 5.0 min (32 atoms, 432 k-points) on 16 vCPUs, summing to 40 min.", "phonopy, phonon spectrum and thermal properties from given force constants (16 atoms): 2 s on 4 vCPUs (AMD EPYC).", "phonopy, phonon density of states from given force constants (16 atoms): 2 s on 4 vCPUs (AMD EPYC).", "phonopy, phonon dispersion from given force constants (16 atoms): 2 s on 4 vCPUs (AMD EPYC).", "Together these used 11 vCPU-hours."]}}